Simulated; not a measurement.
{"material": "amorphous SiO₂/largely crystalline HfO₂ with an oxide layer of 50% Gd and 50% Yb", "family": "dipole layers between amorphous silica and largely crystalline hafnia", "design": {"dopant": "Gd", "codopant": "Yb", "share": 50}, "added_cations_1e14_per_cm2": {"Gd": 3.63, "Yb": 3.63}, "method": "Learned potentials made this structure. NEP89 quenched the two films, and PET-MAD relaxed them, and then, with every mass set to 25 u, melted the middle of the stack at 5000 K, held it at 3200 K for 4.5 ps, cooled it to 1400 K in 9 ps and then to 100 K, and relaxed it. r²SCAN in VASP at 420 eV (PAW, Γ point, dipole correction) then relaxed it for up to 12 steps, towards 0.12 eV/Å. Atoms tagged 0 stayed where the potentials put them, and those tagged 2 moved as one body. A threshold shift is the vacuum step of a blank, which is the same stack with a layer of HfO₂, less this stack's. The learned potential is poor for open 4f shells, so it melted Y in place of Gd, and only the DFT relaxation tells the two apart. There Gd is trivalent, with its 4f electrons held in the core, so their levels are left out of the gap. The learned potential is poor for open 4f shells, so it melted Lu in place of Yb, and only the DFT relaxation tells the two apart. There Yb is trivalent, with its 4f electrons held in the core, so their levels are left out of the gap. Our DFT code has no PAW file of Eu, Gd or Yb with 4f in the core, so VASP calculated these cells. The undoped ones are our DFT code's.", "check_against_measurements": "This method missed its check: for six elements, differences between mean shifts were 0.32 V off, where 0.25 was allowed and predicting no change gives 0.44. That supports a large change's direction, and not its size. The other quantities are unchecked. Measured with Gd alone, in other stacks: about −0.35 V from a cap of unknown dose, though +0.11 V without the gate's silicon overlayer (Caraveo-Frescas et al., Applied Physics Letters, 2012). No measured shift was compared for Yb.", "limits": "There is no silicon channel, gate metal or fixed charge, and the layer was put at the interface by hand. The potentials have no explicit long-range electrostatics. PET-MAD's energies favour large dipoles more than r²SCAN's do, so it probably exaggerates differences between layers. The slab's free faces can set its gap. The melt's height is fixed by an assumed volume for each oxide, which the added thickness mostly repeats.", "note": "This is one small glass. Its step scatters from glass to glass by 0.6 to 1.2 V, depending on the layer, so only the mean of many is a prediction. A state's shares are of its weight inside VASP's PAW spheres, and another division would give other shares.", "zero_of_the_shifts": "The blank only adds HfO₂ to HfO₂, which should shift nothing, yet its vacuum step lies 0.26 ± 0.05 V from that of the stack with no layer, for an unknown cause. So the zero of these shifts is unsure by about that much, and those from the blank were mostly more negative than the measured ones.", "threshold_shift_of_all_cells_V": {"mean": -0.424, "standard_error": 0.083, "cells": 128, "mean_from_the_stack_with_no_layer": -0.159}, "r2SCAN": {"vacuum_step_hafnia_less_silica_eV": 0.22, "slab_gap_eV": 3.931, "highest_filled_state_shares": {"Si": 0.0, "O": 0.95, "Hf": 0.05, "Gd": 0.0, "Yb": 0.0}, "lowest_empty_state_shares": {"Si": 0.32, "O": 0.49, "Hf": 0.02, "Gd": 0.13, "Yb": 0.04}, "threshold_shift_V": -1.46, "largest_force_left_eV_per_angstrom": 0.499, "dopants": {"Gd": {"effective_coordination_number": 5.11, "oxygen_bond_angstrom": 2.264, "share_of_its_oxygens_on_Si": 0.57, "share_of_its_oxygens_on_Hf": 0.57}, "Yb": {"effective_coordination_number": 5.0, "oxygen_bond_angstrom": 2.174, "share_of_its_oxygens_on_Si": 0.33, "share_of_its_oxygens_on_Hf": 0.78}}, "Si_O_Si_bridges": 41, "oxygens_on_one_Si": 14, "O_O_bonds": 0}, "structure_from_the_learned_potentials": {"cell_angstrom": [10.5, 10.5, 29.0], "elements": "Si Si O O O O Si Si O Si Si Si O O Si O O O O O Si Si Si O Si Si O O Si Si O Si O O O O O Si Si O O O O O O O O O O O Si O Si O O O Si O O O Si O O O O O O O O Si Si O O O O O Hf Hf Hf O O O Hf O O O O O Hf O Hf O Hf O O O O Hf O O Hf O Hf Hf Hf O O Hf Hf O Hf O O O O O Hf O O O O O Hf Hf Hf O Hf O Hf O O O O O O Hf O O O O O Hf O Hf Gd Gd O O Yb Yb O O O Gd Yb O Gd O O O O O Yb O", "tags": "11101110100010000010101010011111000100001110011001001010010111100110010111211111121212222121212112221222111211222212111221212112221111222222112111111111111111111111", "positions_angstrom": [[1.788, 1.659, 11.241], [8.189, 0.986, 9.104], [1.957, 5.733, 9.54], [2.651, 1.291, 7.125], [3.05, 1.583, 12.246], [8.273, 0.882, 12.242], [3.574, 8.605, 12.674], [8.625, 1.405, 6.016], [7.434, 5.575, 11.418], [2.862, 2.906, 7.056], [1.826, 6.92, 8.408], [10.411, 3.842, 5.966], [7.046, 5.141, 13.895], [6.499, 3.457, 7.289], [7.624, 4.631, 7.333], [4.256, 3.054, 6.134], [7.015, 5.874, 6.509], [8.949, 10.359, 5.593], [4.515, 7.381, 13.128], [7.37, 8.236, 5.467], [9.668, 0.339, 11.575], [3.783, 0.12, 7.163], [2.743, 4.293, 9.92], [3.461, 9.398, 6.131], [7.897, 4.582, 12.642], [7.291, 8.768, 8.674], [8.755, 1.414, 7.659], [2.265, 6.107, 15.966], [7.079, 1.788, 11.634], [8.165, 6.134, 10.018], [0.288, 4.378, 15.051], [4.376, 1.034, 12.994], [2.096, 7.242, 5.262], [6.136, 8.044, 7.783], [7.091, 1.838, 5.529], [4.51, 1.715, 14.445], [9.135, 4.276, 6.878], [0.604, 6.722, 5.75], [6.324, 7.329, 6.32], [3.176, 3.6, 8.514], [9.473, 4.258, 12.773], [9.98, 9.338, 11.963], [7.393, 2.053, 10.052], [7.843, 4.937, 8.897], [9.776, 2.42, 5.384], [7.49, 7.654, 9.849], [1.672, 8.323, 9.335], [1.421, 3.504, 6.549], [3.222, 7.095, 7.585], [9.707, 6.358, 10.308], [3.409, 7.758, 6.107], [8.639, 8.682, 7.714], [8.396, 7.345, 16.29], [4.869, 7.239, 5.598], [3.557, 8.872, 11.042], [10.0, 7.893, 5.484], [8.78, 8.806, 6.066], [1.947, 0.368, 10.225], [7.026, 10.352, 8.921], [7.03, 3.227, 12.36], [0.348, 4.827, 13.482], [5.629, 1.146, 11.967], [1.756, 3.124, 10.544], [5.224, 0.85, 6.938], [3.758, 9.966, 8.624], [0.346, 6.415, 13.292], [3.928, 4.679, 10.918], [0.204, 5.249, 5.129], [0.657, 6.54, 7.367], [2.758, 9.542, 9.8], [5.748, 2.313, 6.417], [9.45, 0.441, 9.948], [3.611, 2.49, 19.866], [6.148, 2.611, 20.196], [7.881, 2.516, 23.866], [5.997, 7.522, 18.16], [7.461, 2.43, 18.559], [4.684, 4.272, 19.677], [4.7, 7.799, 19.735], [4.388, 4.654, 14.669], [3.487, 7.878, 17.951], [2.631, 6.02, 23.859], [10.061, 7.79, 19.711], [10.322, 2.518, 23.808], [8.921, 2.45, 20.053], [7.883, 6.014, 23.861], [2.624, 9.519, 23.863], [10.276, 7.771, 21.852], [9.027, 7.767, 23.438], [0.851, 7.885, 18.122], [6.44, 9.515, 22.338], [0.963, 2.612, 20.15], [9.028, 0.764, 23.44], [0.897, 5.958, 20.115], [7.553, 4.262, 22.049], [6.137, 5.975, 20.237], [8.883, 6.116, 20.05], [3.774, 0.767, 23.439], [5.026, 0.766, 21.854], [7.556, 0.763, 22.052], [2.15, 2.517, 18.387], [5.027, 7.765, 21.852], [3.774, 7.768, 23.435], [3.777, 4.268, 23.44], [9.99, 0.71, 19.703], [6.092, 9.498, 20.119], [0.617, 4.074, 17.985], [1.191, 6.02, 22.332], [7.402, 5.976, 18.697], [3.658, 6.045, 19.867], [6.441, 6.014, 22.337], [7.554, 7.767, 22.05], [5.026, 4.266, 21.855], [10.278, 0.767, 21.853], [8.908, 9.447, 19.801], [10.323, 6.019, 23.806], [2.504, 4.23, 15.223], [7.118, 8.235, 15.923], [8.662, 0.859, 18.122], [2.304, 7.771, 22.044], [2.306, 0.77, 22.047], [2.251, 9.55, 16.059], [6.44, 2.513, 22.338], [3.551, 0.578, 15.938], [1.188, 9.52, 22.333], [8.631, 7.598, 17.947], [4.765, 0.769, 19.734], [10.318, 9.52, 23.808], [1.191, 2.519, 22.335], [2.629, 2.519, 23.864], [0.93, 9.476, 20.174], [8.55, 4.271, 18.478], [7.743, 2.844, 16.418], [6.033, 4.378, 18.082], [5.065, 9.515, 23.806], [9.028, 4.264, 23.436], [5.071, 2.515, 23.812], [5.073, 6.019, 23.812], [7.876, 9.516, 23.871], [2.305, 4.269, 22.049], [2.425, 2.443, 16.184], [10.086, 4.245, 19.828], [10.277, 4.265, 21.85], [2.099, 9.507, 18.395], [4.996, 5.367, 12.63], [7.316, 9.609, 18.196], [2.048, 8.356, 13.112], [9.741, 7.598, 15.526], [4.987, 7.969, 16.283], [2.174, 6.064, 18.277], [1.875, 4.274, 13.265], [3.564, 9.552, 19.854], [4.123, 9.965, 13.407], [0.494, 7.592, 11.475], [9.437, 4.066, 16.56], [6.067, 0.972, 18.254], [6.245, 4.192, 15.786], [7.926, 5.734, 16.429], [3.412, 0.792, 17.968], [5.083, 9.929, 16.33], [0.919, 0.754, 18.257], [3.312, 4.211, 18.032], [1.228, 7.779, 15.077], [0.369, 1.384, 11.976]]}, "structure_after_r2SCAN": {"cell_angstrom": [10.5, 10.5, 29.0], "elements": "Si Si O O O O Si Si O Si Si Si O O Si O O O O O Si Si Si O Si Si O O Si Si O Si O O O O O Si Si O O O O O O O O O O O Si O Si O O O Si O O O Si O O O O O O O O Si Si O O O O O Hf Hf Hf O O O Hf O O O O O Hf O Hf O Hf O O O O Hf O O Hf O Hf Hf Hf O O Hf Hf O Hf O O O O O Hf O O O O O Hf Hf Hf O Hf O Hf O O O O O O Hf O O O O O Hf O Hf Gd Gd O O Yb Yb O O O Gd Yb O Gd O O O O O Yb O", "tags": "11101110100010000010101010011111000100001110011001001010010111100110010111211111121212222121212112221222111211222212111221212112221111222222112111111111111111111111", "positions_angstrom": [[1.755, 1.745, 11.231], [8.175, 1.001, 9.102], [1.911, 5.738, 9.512], [2.651, 1.291, 7.125], [3.094, 1.86, 12.139], [8.24, 1.0, 12.227], [3.335, 8.782, 12.75], [8.625, 1.405, 6.016], [7.282, 5.61, 11.348], [2.862, 2.906, 7.056], [1.826, 6.92, 8.408], [10.411, 3.842, 5.966], [6.707, 5.087, 13.757], [6.499, 3.457, 7.289], [7.624, 4.631, 7.333], [4.256, 3.054, 6.134], [7.015, 5.874, 6.509], [8.949, 10.359, 5.593], [4.269, 7.62, 13.343], [7.37, 8.236, 5.467], [9.625, 0.409, 11.598], [3.783, 0.12, 7.163], [2.663, 4.295, 9.898], [3.461, 9.398, 6.131], [7.65, 4.575, 12.557], [7.291, 8.768, 8.674], [8.755, 1.414, 7.659], [2.061, 6.216, 15.709], [6.985, 1.772, 11.573], [8.108, 6.131, 10.011], [0.104, 4.53, 14.928], [4.33, 1.194, 12.939], [2.096, 7.242, 5.262], [6.136, 8.044, 7.783], [7.091, 1.838, 5.529], [4.601, 1.854, 14.387], [9.135, 4.276, 6.878], [0.604, 6.722, 5.75], [6.324, 7.329, 6.32], [3.176, 3.6, 8.514], [9.222, 4.275, 12.742], [9.807, 9.391, 11.99], [7.314, 2.052, 9.997], [7.843, 4.937, 8.897], [9.776, 2.42, 5.384], [7.476, 7.67, 9.847], [1.684, 8.355, 9.295], [1.421, 3.504, 6.549], [3.222, 7.095, 7.585], [9.65, 6.321, 10.281], [3.409, 7.758, 6.107], [8.639, 8.682, 7.714], [7.963, 7.228, 15.899], [4.869, 7.239, 5.598], [3.506, 8.916, 11.099], [10.0, 7.893, 5.484], [8.78, 8.806, 6.066], [1.963, 0.406, 10.263], [7.026, 10.352, 8.921], [6.82, 3.212, 12.25], [0.165, 4.843, 13.328], [5.588, 1.009, 11.92], [1.609, 3.142, 10.421], [5.224, 0.85, 6.938], [3.758, 9.966, 8.624], [0.236, 6.423, 13.096], [3.821, 4.689, 10.91], [0.204, 5.249, 5.129], [0.657, 6.54, 7.367], [2.75, 9.577, 9.813], [5.748, 2.313, 6.417], [9.446, 0.517, 9.959], [3.239, 2.485, 19.437], [5.768, 2.532, 19.826], [7.475, 2.457, 23.457], [5.578, 7.366, 17.79], [7.123, 2.364, 18.23], [4.329, 4.216, 19.29], [4.321, 7.757, 19.359], [4.034, 4.789, 14.434], [3.077, 7.853, 17.676], [2.225, 5.962, 23.45], [9.635, 7.747, 19.289], [9.916, 2.46, 23.4], [8.568, 2.376, 19.683], [7.477, 5.956, 23.452], [2.218, 9.461, 23.454], [9.87, 7.713, 21.443], [8.621, 7.709, 23.03], [0.448, 7.856, 17.661], [6.034, 9.457, 21.929], [0.605, 2.586, 19.77], [8.622, 0.706, 23.032], [0.504, 5.914, 19.724], [7.147, 4.204, 21.64], [5.768, 5.86, 19.847], [8.5, 6.07, 19.635], [3.368, 0.708, 23.03], [4.62, 0.707, 21.445], [7.15, 0.705, 21.644], [1.752, 2.455, 18.02], [4.621, 7.706, 21.443], [3.368, 7.71, 23.027], [3.371, 4.209, 23.031], [9.575, 0.609, 19.319], [5.682, 9.461, 19.664], [0.26, 4.013, 17.622], [0.785, 5.962, 21.924], [7.016, 5.896, 18.297], [3.304, 5.954, 19.47], [6.035, 5.956, 21.928], [7.148, 7.708, 21.642], [4.62, 4.207, 21.447], [9.872, 0.708, 21.444], [8.508, 9.36, 19.385], [9.917, 5.961, 23.397], [2.217, 4.26, 15.131], [6.664, 8.08, 15.518], [8.253, 0.774, 17.772], [1.898, 7.712, 21.635], [1.9, 0.711, 21.638], [1.921, 9.567, 15.809], [6.034, 2.454, 21.93], [3.293, 0.495, 15.688], [0.782, 9.462, 21.924], [8.214, 7.531, 17.542], [4.387, 0.726, 19.351], [9.912, 9.462, 23.399], [0.785, 2.46, 21.926], [2.223, 2.461, 23.455], [0.522, 9.398, 19.774], [8.176, 4.192, 18.13], [7.495, 2.694, 16.081], [5.669, 4.229, 17.704], [4.659, 9.457, 23.397], [8.622, 4.205, 23.027], [4.665, 2.457, 23.403], [4.667, 5.961, 23.403], [7.47, 9.457, 23.462], [1.899, 4.21, 21.64], [2.165, 2.332, 15.803], [9.713, 4.191, 19.442], [9.871, 4.206, 21.441], [1.733, 9.475, 18.076], [4.804, 5.606, 12.579], [6.839, 9.556, 17.668], [1.807, 8.48, 13.063], [9.297, 7.498, 15.114], [4.516, 7.762, 15.919], [1.803, 6.041, 17.958], [1.628, 4.182, 13.119], [3.175, 9.52, 19.539], [3.746, 10.222, 13.43], [0.388, 7.695, 11.376], [9.062, 4.02, 16.196], [5.631, 1.018, 17.815], [5.764, 3.75, 15.458], [7.558, 5.62, 16.11], [3.018, 0.715, 17.673], [4.724, 9.751, 16.112], [0.535, 0.719, 17.909], [2.92, 4.179, 17.497], [0.839, 7.786, 14.982], [0.375, 1.39, 12.003]]}, "run_times": ["melt and quench of 2 cells with the learned potential PET-MAD, 64 runs (164 atoms): 2,868 to 4,470 s each on 4 vCPUs (AMD EPYC, Intel Xeon).", "r²SCAN relaxation in VASP, 128 runs (164 atoms): 917 to 5,126 s each on 16 vCPUs (AMD EPYC, Intel Xeon).", "HSE06 single point in VASP, 4 runs (164 atoms): 1,371 to 2,022 s each on 16 vCPUs (AMD EPYC, Intel Xeon)."]}